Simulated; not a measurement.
{"formula": "MgPd4Ag", "space_group": "C2/m", "property": "optical response and colour of a metal", "method": {"name": "r²SCAN", "program": "dft", "known_error": "In our tests on 21 metals, its reflectance near 633 nm missed the measured one by 4 percentage points in the median, but by 19 to 28 in copper, TiN and AuAl₂, and in an earlier test by 38 in VN."}, "notes": ["The spectrum is that of independent particles, without local fields or spin–orbit coupling. The free electrons' damping isn't calculated, but taken as 0.1 eV. The transitions between bands are smeared by 0.1 eV, and their lifetimes, which would smooth peaks and dips, are left out.", "A reflectance is a flat surface's at normal incidence, and the colour is that of its mirror reflection in daylight. They and ε are means over polarisations. The film is free-standing and has that mean ε, and the sunlight is AM1.5G. The sphere is far smaller than the wavelength, and a value for a range is a mean over photon energy.", "The lowest plasmon is taken as the first energy at which ε₁ rises through zero with an ε₂ under 2, or under 5 if that zero is sharp."], "structure": {"cell": {"a": 7.446, "b": 4.601, "c": 5.494, "beta": 95.63}, "sites": [["Mg", "2a", 0, 0, 0], ["Pd", "4i", 0.3325, 0, 0.8443], ["Pd", "4i", 0.3337, 0, 0.3412], ["Ag", "2c", 0, 0, 0.5]], "relaxed_in": "r²SCAN", "starting_structure": "a calculated one from the Alexandria database"}, "values": {"unscreened_plasma_energy_of_free_electrons_eV": 4.9, "least_unscreened_plasma_energy_over_polarisations_eV": 4.27, "polarisation_of_plasmon_and_onset": "in the direction in which the crystal conducts best", "lowest_plasmon_eV": null, "interband_onset_eV": null, "reflectance_percent": {"450 nm": 55, "550 nm": 56, "633 nm": 57, "650 nm": 57}, "permittivity_at_633_nm": {"ε1": -4.4, "ε2": 16}, "interband_ε2": {"0.5 eV": 62, "0.75 eV": 41, "1 eV": 29, "1.25 eV": 22, "1.5 eV": 19, "2 eV": 16, "3 eV": 11, "5 eV": 4.5}, "plasmonic_quality_−ε1/ε2_at_633_nm": 0.27, "colour_CIELAB": {"L*": 80, "a*": 0, "b*": 1, "C*": 1}, "sunlight_absorbed_by_an_opaque_piece_percent": 37, "daylight_through_a_10_nm_film_percent": 27, "width_of_hyperbolic_range_eV": 0.0, "absorption_of_a_small_sphere_in_water_um2_per_um3": {"400 to 700 nm": 19, "700 to 1350 nm": 5.9}, "mean_interband_ε2_from_800_to_2500_nm": 32}, "ground_state": {"method": "r²SCAN", "program": "dft", "energy_above_hull_meV_per_atom": 79, "magnetic_order": "none"}, "notes_on_the_results": {"notes": ["The free electrons' plasma energy is 4.90 eV (5.7 perpendicular to the ab plane, 4.6 along b and 4.3 along a). The plasmon is given for light polarised in the direction in which the crystal conducts best. That polarisation's ε₁ first rises through zero at 6.92 eV, but with an ε₂ of 2.3 that is too damped to count as a plasmon. With such a loss a zero counts only if its width is under a fifth of its energy, and this one's width is 2.94 eV. That polarisation has no plasmon up to 24 eV.", "For light polarised in the direction in which the crystal conducts best, the ε₂ of the transitions between bands is already over 1 at 0.3 eV, the lowest energy that is looked at, so no onset is given.", "At 633 nm, depending on the polarisation, the reflectance runs from 53 to 59%, a contrast of 6 points.", "The absorption of a small sphere of it in water has no strong, clear peak between 0.5 and 5 eV, but rises to 107 μm² per μm³ by 5 eV. The sphere's plasmon needs ε₁ near −3.5 and a small ε₂.", "From 6.74 eV to 6.96 eV, ε₁ is negative for one polarisation and positive for another. But to count as hyperbolic it has to be larger in size than ε₂ in both, and no such range is 0.05 eV wide. Within that stretch it comes nearest at 6.85 eV, where ε is −0.18 + 2.4i at 21° from c and 0.15 + 2.1i along b."]}, "run_times": {"this_property": ["r²SCAN single point with independent-particle optics (6 atoms, 672 k-points, 336-point k-mesh for the optics, 101 bands, k·p interpolation between the k-points): 2.2 min on 4 vCPUs (Intel Xeon)."]}}